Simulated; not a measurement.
{"formula": "Gd2SiO5", "space_group": "C2/c", "property": "surface energy and band edges", "of": {"face": "(1 0 -1)", "termination": "O, with O at 0.25 Å and Gd at 0.42 Å beneath it as cut"}, "method": {"name": "r²SCAN on a slab", "program": "dft"}, "notes": ["The cut breaks 13.9 Gd–O (2.25 to 2.37 Å) bonds per nm², for the two new faces together.", "The remaining notes are on the crystal's structure and ground state.", "The gap in r²SCAN is typically 20 to 30% too narrow, by our tests.", "r²SCAN can choose the wrong magnetic order, or give one to a crystal that really has none."], "caution": "Some of these results are doubtful; see the notes after them.", "structure": {"cell": {"a": 14.57, "b": 6.811, "c": 10.578, "beta": 122.15}, "sites": [["Gd", "8f", 0.0369, 0.246, 0.4641], ["Gd", "8f", 0.1422, 0.1253, 0.8338], ["Si", "8f", 0.1806, 0.4102, 0.3089], ["O", "8f", 0.0181, 0.0947, 0.8978], ["O", "8f", 0.0909, 0.4966, 0.6465], ["O", "8f", 0.1186, 0.2138, 0.3174], ["O", "8f", 0.1987, 0.4367, 0.9388], ["O", "8f", 0.2049, 0.1433, 0.6729]], "relaxed_in": "r²SCAN", "starting_structure": "a calculated one from the Open Quantum Materials Database", "slab": {"atoms": 64, "thickness_A": 10.3, "surface_cell": {"a": 6.81, "b": 12.65, "gamma": 90.0}}}, "values": {"surface_energy_J_per_m2": null, "ionisation_energy_eV": null, "electron_affinity_eV": null}, "ground_state": {"method": "r²SCAN", "program": "dft", "energy_above_hull_meV_per_atom": 0, "magnetic_order": "antiferromagnetic"}, "notes_on_the_results": {"notes": ["More than 3.5 Å below the face, neighbouring atoms move 0.5 Å against each other as the slab relaxes, so it may no longer be a piece of this crystal. So its figures are unreliable, and none is given as a value.", "The slab is bare and stoichiometric. A learned potential (PET-OMat, with Tb for Gd) chose its cut and starting positions, from which r²SCAN relaxed it."], "on_the_method": {"known_error": "None applies, since it gives no value."}}, "run_times": {"this_property": ["The learned potential PET-OMat, first guess at the structure, which DFT may not use (32 atoms): 8 s on 4 vCPUs (AMD EPYC).", "The learned potential PET-OMat, screening and relaxations of candidate slabs, 4 runs: from 1.9 min (at most 96 atoms, 1 face) to 9.5 min (at most 96 atoms, 12 faces) on 16 vCPUs, summing to 17 min.", "r²SCAN relaxation in a fixed cell, 5 runs (6 k-points, spin-polarised, cell with vacuum): from 60 s (64 atoms, 7 steps) to 3.8 min (96 atoms, 8 steps) on 16 vCPUs, summing to 11 min.", "r²SCAN single point, 10 runs (spin-polarised): from 11 s (32 atoms, 3×3×3 k-mesh) to 3.1 min (64 atoms, 6 k-points, cell with vacuum) on 16 vCPUs, summing to 14 min.", "r²SCAN single point with band energies, 3 runs (spin-polarised): from 10 s (32 atoms, 18 k-points, bands at 1 k-point) to 6.1 min (96 atoms, 9 k-points, bands at 17 k-points, cell with vacuum) on 16 vCPUs, summing to 12 min.", "r²SCAN single point with band energies (32 atoms, 12 k-points, bands at 1 k-point, spin-polarised): 20 s on 4 vCPUs (AMD EPYC).", "HSE06 single point with band energies (32 atoms, 12 k-points, bands at 2 k-points, spin-polarised): 72 s on 16 vCPUs (Intel Xeon).", "HSE06 single point, 2 runs (64 atoms, 4 k-points, spin-polarised, cell with vacuum): 3.4 to 5.6 min each on 16 vCPUs (Intel Xeon).", "Together these used 17 vCPU-hours.", "These runs were for 3 cuts of its faces together."]}}